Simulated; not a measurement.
{"film": "amorphous In–Al–Zn oxide (In:Al:Zn = 3:1:2)", "atoms_in_a_cell": {"In": 33, "Al": 11, "Zn": 22, "O": 88}, "method": "Plane-wave PAW calculations in our DFT code, on periodic amorphous cells of 52 to 72 metal atoms, which a learned potential quenched and r²SCAN relaxed. The other methods are single points there, and the nuclei are at rest. DD-PBE0 has 1/ε∞ of exact exchange, and HISS is a double range-separated hybrid. DD-RSH-CAM has Thomas and Fermi's range here, counting any filled outer d shells, which isn't fitted to ε(q) as the published method's is. In the gaps that share is 0.274 and that range 1.27 Å⁻¹, while for ε∞ DD-PBE0's share is 1.11 over r²SCAN's ε∞ of the cell. The structures are from the one k-point (¼, ¼, ¼), and the levels and masses from a 2×2×2 mesh that includes Γ. Permittivities are by perturbation theory, with the field on a shifted 2×2×2 mesh in r²SCAN, and at that one k-point in DD-PBE0, which lowered a hybrid's ε∞ by 1% in a cell of InGaZnO₄. The middle of the smooth cutoff is at 540 eV, or 510 in the hybrids and 570 in TASK, and the ageing's trials were at 330.", "film's_making": "The film is modelled by 6 cubic and periodic cells of 154 atoms, with no surface and no hydrogen of their own. They're fully oxidised (In at +3, Al at +3, Zn at +2), so no cation dopes them, and they have no carriers. A learned potential cooled each from a melt, at 30 K/ps from 1,900 to 700 K, at no pressure. Its cations began mixed at random, and cells so small can't show whether they would separate. r²SCAN relaxed the cells to zero pressure, though a cube keeps a shear stress, mostly of 1 to 2 GPa, and aged them: it put a vacancy (neutral, and +2) or a proton at each O, or a hydride beside each metal atom, relaxed, undid that and relaxed again, and kept forms that were over 0.04 eV lower with no O–O or metal–metal bond. A wider search can still find lower ones. A sputtered or ALD film isn't made so, and its structure may differ.", "definitions": "The gap is from the highest filled level to the lowest empty one. The former is a localised tail state, so it isn't a Tauc gap. An edge's zero is the electrostatic potential within 0.5 Å of the O nuclei, less the free atom's, as a mean. It depends on the PAW datasets, so only changes between films in one method mean anything. Those aren't band offsets, since the zero moves with O's neighbours, as a core level does. The mass is the mean of three at the conduction band's minimum, with no carriers. The ions' part is harmonic and at fixed strain, and one soft mode can raise it greatly, so a film's is its cells' median. A metal atom is bonded to each O within 2.65 Å for In, 2.35 Å for Al and 2.5 Å for Zn. The number of atoms that a state is spread over is the inverse of the sum of their shares' squares. Bragg strength is the mean of the three largest |⟨exp(ik·r)⟩|², and crystal-like atoms are counted by Steinhardt's q₆, each for the more ordered of the cations and the anions. A cell that passed 0.35 or 25% was dropped.", "known_errors": "The following tests are of the same methods in amorphous In–Ga–Zn oxides, and not in this film. In one cell of InGaZnO₄, Γ alone gave gaps within 0.05 eV (1.1%) of this mesh's in r²SCAN, TASK, HSE06, PBE0, DD-RSH-CAM and G₀W₀, and finer meshes raised r²SCAN's ε∞ by 0.4%. G₀W₀'s gap there, at Γ, was 21% wider from HSE06 than from r²SCAN. Before any ageing, eight cells of InGaZnO₄ that were three times as large had mean gaps at Γ 11 ± 4% narrower in r²SCAN and 7 ± 2% in HSE06 than eight of 168 atoms (with standard errors). So the gap isn't converged in size, probably since a larger cell holds a deeper tail state. In r²SCAN those cells were 1.3 ± 0.8% denser, and their mean bonds 0.1 to 0.2% longer. For ten cells drawn at random across the films, r²SCAN in VASP (at 600 eV, with its own PAW datasets) gave gaps at Γ 1.2 to 2.7% narrower than our DFT code's, and pressures of 0.8 to 1.1 GPa, which our DFT code's stiffnesses turn into 0.8 to 1.2% more volume. With harder datasets, at 750 eV and Γ alone, one of them had −0.6 GPa.", "lab_check": "Measured amorphous oxides with Sn, Si or Mg were compared with the nearest of our films, or with a mean of two. Films with W, Al, Hf or any other added cation weren't checked, nor were any masses, edges or permittivities. Four densities, of In–Si and In–Sn oxides, were 7.2% off in r²SCAN (root mean square), and their changes by 60% of the measured ones, which misses our bars of 5 and 50%. In–Si's three were 5 to 9% too high and In–Sn's 4% too low, but they were measured in different ways. With no bar set, ours were 16 and 21% denser than an ALD Sn–Zn oxide and SnO₂ from solution. The peaks of nine In–O, Sn–O and Zn–O bond lengths were 0.8% off (root mean square), within our bar of 2%. Against six measured gaps of oxides with Sn or Mg, HSE06's were 17 to 45% too narrow (31% on average), which misses our bar of 15%, r²SCAN's 63% and TASK's 36%, while DD-RSH-CAM's were on average 18% too wide. HISS's and DD-PBE0's were 12 and 15% off, either way (root mean squares). No method gave the changes from film to film better than guessing none, though the papers' ways of reading a gap differ by about as much as their films do. A measured gap is an extrapolated onset, which leaves out the tail states that set these.", "cell": 5, "structure_in_r²SCAN": {"cube's_side_Å": 12.6124, "positions_Å": ["In 8.823 8.147 0.323", "In 9.181 8.188 6.439", "In 11.732 9.962 1.477", "In 3.246 4.266 10.307", "In 6.202 9.811 7.768", "In 11.679 5.803 1.836", "In 2.853 5.079 1.408", "In 8.602 1.562 11.374", "In 2.095 6.531 4.493", "In 6.027 6.204 11.124", "In 3.419 6.862 7.737", "In 2.098 0.217 4.945", "In 11.664 0.448 11.727", "In 5.702 10.299 2.371", "In 3.766 1.389 2.438", "In 4.764 4.742 3.806", "In 12.161 1.862 5.453", "In 12.070 8.458 4.446", "In 1.777 3.749 6.924", "In 11.340 5.271 4.950", "In 2.949 10.645 8.037", "In 0.726 0.264 7.996", "In 5.449 9.516 11.394", "In 5.690 1.895 5.122", "In 0.487 8.579 7.419", "In 6.876 6.192 2.047", "In 1.041 2.907 0.150", "In 8.601 8.064 9.837", "In 9.213 12.035 1.749", "In 6.128 7.728 4.824", "In 2.454 0.643 10.787", "In 8.303 3.918 9.364", "In 12.046 2.732 9.610", "Al 10.157 1.071 8.249", "Al 8.813 0.898 4.430", "Al 8.635 4.759 0.260", "Al 6.891 6.361 8.085", "Al 7.151 4.968 5.664", "Al 9.291 8.085 3.575", "Al 9.362 3.167 6.250", "Al 4.421 10.354 5.044", "Al 8.713 11.094 8.295", "Al 0.646 5.756 9.321", "Al 6.122 12.457 0.350", "Zn 10.942 4.615 11.359", "Zn 11.347 11.431 4.018", "Zn 10.714 5.709 8.155", "Zn 11.982 7.469 11.619", "Zn 5.215 3.968 7.577", "Zn 1.440 8.121 0.890", "Zn 7.812 10.798 4.950", "Zn 2.721 7.186 11.118", "Zn 5.765 2.432 11.028", "Zn 1.104 3.504 3.344", "Zn 10.161 10.238 11.305", "Zn 2.041 10.330 2.983", "Zn 0.506 0.365 2.148", "Zn 4.153 7.776 2.558", "Zn 9.100 3.539 3.204", "Zn 5.661 12.203 9.797", "Zn 3.964 1.502 8.333", "Zn 11.502 11.059 6.783", "Zn 7.001 2.386 1.833", "Zn 1.082 10.266 11.574", "Zn 7.207 1.195 7.748", "Zn 3.208 11.114 0.579", "O 10.036 12.046 7.668", "O 7.168 11.954 8.484", "O 9.175 10.150 9.662", "O 11.890 10.909 11.816", "O 10.429 4.502 6.620", "O 3.235 11.266 5.979", "O 6.755 5.763 4.061", "O 5.154 5.920 8.147", "O 10.395 4.259 9.451", "O 4.589 7.669 10.963", "O 7.137 11.651 1.573", "O 6.065 8.204 2.665", "O 10.505 9.267 3.219", "O 4.537 12.531 1.143", "O 7.442 0.852 5.514", "O 10.240 5.458 0.330", "O 0.604 1.667 3.628", "O 2.486 8.641 8.149", "O 5.520 2.642 3.044", "O 9.296 11.819 4.098", "O 1.534 1.600 6.514", "O 12.380 12.292 5.512", "O 10.239 1.185 9.991", "O 3.801 1.317 4.540", "O 7.929 4.144 1.745", "O 7.595 5.931 9.747", "O 0.383 0.752 10.008", "O 3.428 3.413 8.294", "O 11.220 9.203 6.393", "O 10.747 4.448 3.164", "O 0.004 6.479 3.744", "O 5.954 10.996 4.370", "O 10.163 8.111 11.302", "O 11.354 12.013 2.132", "O 12.436 5.775 10.852", "O 2.720 0.040 8.618", "O 0.234 10.153 3.507", "O 2.384 6.074 9.437", "O 7.306 8.509 11.525", "O 2.763 5.442 12.016", "O 2.664 11.304 11.329", "O 5.492 1.884 7.269", "O 8.180 10.085 6.910", "O 5.092 9.119 6.151", "O 4.888 5.570 1.847", "O 10.093 1.888 5.206", "O 11.710 1.670 7.684", "O 0.633 10.748 7.891", "O 11.805 2.830 11.699", "O 2.667 4.642 3.593", "O 9.477 7.173 8.164", "O 4.545 1.119 10.262", "O 2.797 2.861 1.387", "O 8.051 8.805 4.606", "O 5.276 4.266 10.815", "O 7.295 2.065 9.790", "O 0.658 4.456 1.553", "O 8.283 3.777 5.029", "O 0.777 0.807 0.287", "O 2.142 2.676 10.999", "O 8.585 1.545 2.796", "O 4.800 10.489 9.131", "O 2.432 5.637 6.410", "O 6.160 11.489 11.509", "O 2.415 7.125 2.148", "O 8.772 7.237 2.161", "O 7.325 4.541 7.534", "O 5.542 4.044 5.608", "O 1.431 10.100 1.065", "O 0.323 3.861 5.307", "O 4.577 9.701 0.700", "O 6.838 8.105 8.643", "O 1.229 8.175 5.514", "O 9.652 10.093 0.673", "O 12.051 7.787 1.028", "O 9.716 0.366 12.561", "O 3.780 9.733 3.509", "O 4.215 6.844 4.445", "O 8.943 2.214 7.680", "O 12.417 6.778 8.175", "O 1.210 8.318 11.490", "O 7.489 6.105 0.025", "O 10.141 7.109 4.841", "O 8.675 3.643 11.550", "O 7.282 6.713 6.340", "O 6.731 1.501 0.036", "O 0.622 4.112 8.654", "O 2.257 12.315 2.878"], "greatest_shear_stress_from_being_held_cubic_GPa": 1.2}, "network_in_r²SCAN": {"percent_of_atoms_by_their_number_of_bonds": {"In": {"4": 6, "5": 48, "6": 42, "7": 3}, "Al": {"4": 82, "5": 18}, "Zn": {"4": 77, "5": 23}, "O": {"3": 40, "4": 59, "5": 1}}, "bonds'_quartiles_Å": {"In–O": [2.104, 2.152, 2.228], "Al–O": [1.749, 1.773, 1.794], "Zn–O": [1.949, 1.998, 2.037]}, "percent_of_linked_polyhedra_that_share": {"a corner": 76, "an edge": 23, "a face": 1}, "radius_of_a_cell's_widest_void_to_the_nuclei_Å": 2.7, "Bragg_strength": 0.2, "percent_of_crystal-like_atoms": 2, "mean_Bader_charges_e": {"In": 1.94, "Al": 2.57, "Zn": 1.31, "O": -1.37}}, "edge_states_in_HSE06": {"highest_filled": {"atoms_that_it_is_spread_over": 10, "percent_on": {"In": 3, "Al": 0, "Zn": 13, "O": 84}}, "lowest_empty": {"atoms_that_it_is_spread_over": 128, "percent_on": {"In": 32, "Al": 3, "Zn": 13, "O": 51}}}, "warnings_on_these_values": ["permittivities: soft_polar_mode", "DD-PBE0's ε∞: coarse_field_mesh"], "values": {"gap, in eV": {"r²SCAN": 1.46, "TASK": 2.41, "HSE06": 2.54, "HISS": 3.43, "DD-PBE0": 3.46, "DD-RSH-CAM": 4.23}, "valence edge against a reference at the O atoms, in eV": {"r²SCAN": -10.39, "TASK": -10.91, "HSE06": -11.2, "HISS": -12.22, "DD-PBE0": -11.79, "DD-RSH-CAM": -12.58}, "conduction edge against a reference at the O atoms, in eV": {"r²SCAN": -8.93, "TASK": -8.49, "HSE06": -8.66, "HISS": -8.79, "DD-PBE0": -8.32, "DD-RSH-CAM": -8.36}, "electron's effective mass, in m₀": {"r²SCAN": 0.25, "TASK": 0.308, "HSE06": 0.273}, "optical permittivity ε∞": {"r²SCAN": 3.99, "DD-PBE0": 3.56}, "ions' part of the static permittivity": {"r²SCAN": 8.8}, "density, in g/cm³": {"r²SCAN": 5.74}, "mean In–O bond, in Å": {"r²SCAN": 2.178}, "mean Al–O bond, in Å": {"r²SCAN": 1.783}, "mean Zn–O bond, in Å": {"r²SCAN": 2.017}, "mean number of bonds of In": {"r²SCAN": 5.42}, "mean number of bonds of Al": {"r²SCAN": 4.18}, "mean number of bonds of Zn": {"r²SCAN": 4.23}, "mean number of bonds of O": {"r²SCAN": 3.61}}, "ageing_in_r²SCAN": {"trials": 330, "distinct_lower_forms_found,_summed_over_their_rounds": 0, "lower_forms_taken": 0, "each_cell's_fall_in_energy_eV": [0.0], "like_trials_afterwards_at_random_sites": 24, "falls_of_over_0.04_eV_in_those": []}, "note_on_the_runs": "A run of the ageing, or of its test, holds up to about 50 relaxations, of which only the longest gives the steps and atoms below. A figure in a warning there is one run's.", "run_times": ["anneals by molecular dynamics, and relaxations with a learned potential, and not DFT, 3 runs (154 atoms): 113 to 905 s each on one shared H100.", "r²SCAN relaxation of the atoms and the volume, in our DFT code (154 atoms): 138 s on 16 vCPUs (Intel Xeon).", "rough r²SCAN relaxations that age the cell, in our DFT code, 110 runs (153 to 155 atoms): 183 to 1,184 s each on 8 vCPUs (AMD EPYC, Intel Xeon).", "permittivities by perturbation theory, in r²SCAN and then DD-PBE0, in our DFT code (154 atoms): 77 s on one H100.", "single points in r²SCAN, TASK, HSE06, HISS, DD-PBE0, DD-RSH-CAM, with the search for lower states, in our DFT code (154 atoms): 151 s on one H100.", "effective masses by perturbation theory, in r²SCAN, TASK and HSE06, in our DFT code (154 atoms): 24 s on one H100.", "r²SCAN relaxations that test the cell's ageing, in our DFT code (153 atoms): 1,955 s on 16 vCPUs (Intel Xeon)."]}